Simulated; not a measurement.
{"formula": "CuVF6", "space_group": "P-1", "property": "lattice thermal conductivity", "of": {"temperature_K": 300}, "method": {"name": "the phonons' Boltzmann equation with three-phonon, four-phonon and isotope scattering but none by spins, and wave-like tunnelling between branches, on forces from r²SCAN", "program": "The DFT code, phono3py 4.13 and FourPhonon 1.3, with our own scripts for the force constants", "known_error": "In our test of r²SCAN near 300 K on 44 crystals that are bonded in three dimensions, it lay typically 13% above single crystals' measured values and 50% above polycrystals', and one in ten was off by a factor of 2. None of those was a metal or a magnet, or held hydrogen."}, "notes": ["The crystal is taken as perfectly ordered, and any mixing of its elements on one kind of site, as in a solid solution, would usually lower the conductivity, and greatly if their masses differ widely.", "The conductivity is a mean over directions, for the perfect lattice as it is at 0 K, whether or not that survives to this temperature.", "The force constants were fitted to the forces in 178 randomly displaced supercells, with Born charges found by perturbation theory with PBEsol+U, on the crystal as relaxed in that, with a U of 7 eV on Cu and 2.4 eV on V.", "The forces are those of the ferrimagnetic state that was calculated, at 0 K. Heat that the spins carry is left out, and so is their scattering of phonons. That scattering would lower the lattice's part, above all where the spins are disordered. In our test at 300 K, MnF₂, MnO and MnTe, and NiO and Fe₂O₃ with a U, came out at 0.7 to 1.4 times their measured conductivities, but Cr₂O₃ at 3.4 times.", "The strongest bonds set the cubic forces' share, which says little of a loosely held atom.", "The carriers' medians are weighted by the heat that each mode carries, and that of the free path needn't be the product of the other two. These medians follow whichever modes still carry the heat, so more scattering can raise them.", "The carriers' speed along a direction is only its part that way, and the figures that name no direction are of the mean.", "Branches are counted from the lowest at each wavevector.", "The phonons' mesh has 1,331 wavevectors, and a listed mode's share of the heat is that of all its equivalent wavevectors together. The modes nearest Γ also stand for the longer waves that the mesh misses, so their shares, and those of the lowest frequencies, depend on the mesh. The four-phonon rates are sampled at random, so the lifetime and share of a mode that is scattered mostly that way can be far off.", "Tunnelling between branches is in the conductivity, and is left out of the shares of the heat and of the medians.", "An element's sites are numbered in the order in which the structure lists them.", "The heat capacity and the diffusivity too are the vibrations' alone.", "Wavevectors q are in the reciprocal axes of the conventional cell.", "The remaining notes are on the crystal's structure and ground state.", "r²SCAN can choose the wrong magnetic order, or give one to a crystal that really has none."], "caution": "The crystal's structure or ground state is in some doubt; see the notes after the results.", "structure": {"cell": {"a": 4.877, "b": 4.982, "c": 5.212, "alpha": 116.43, "beta": 89.97, "gamma": 117.69}, "sites": [["Cu", "1a", 0, 0, 0], ["V", "1f", 0.5, 0, 0.5], ["F", "2i", 0.1286, 0.8819, 0.2614], ["F", "2i", 0.2612, 0.8753, 0.7536], ["F", "2i", 0.4114, 0.5625, 0.2769]], "relaxed_in": "r²SCAN", "starting_structure": "a calculated one, made by putting other elements into a structure from the Materials Project or the Crystallography Open Database and relaxing it with the learned potential PET-OMat"}, "values": {"conductivity_W_per_m_K": 4.1, "conductivity_by_axis_W_per_m_K": {"a": 4.1, "b": 3.2, "c": 6.1}, "principal_conductivities_W_per_m_K": [2.0, 4.1, 6.1], "isotopically_pure_conductivity_W_per_m_K": 4.1, "conductivity_in_100_nm_grains_W_per_m_K": 3.4, "conductivity_by_axis_within_one_100_nm_grain_W_per_m_K": {"a": 3.5, "b": 2.7, "c": 5.0}, "frequency_below_which_heat_is_carried_in_100_nm_grains_cm-1": {"50%": 73, "90%": 356}, "percent_of_heat_by_the_lowest_three_branches_in_100_nm_grains": 70, "lattice_thermal_diffusivity_mm2_per_s": 1.5, "isochoric_heat_capacity_MJ_per_m3_K": 2.8, "heat_carriers": {"median_free_path_nm": 12, "median_speed_km_per_s": 2.7, "median_lifetime_ps": 4.1, "percent_of_heat_capacity_that_carries_half_the_heat": 2.1}, "heat_carriers_along_the_best_direction": {"median_speed_km_per_s": 2.3, "median_lifetime_ps": 4.4, "percent_of_heat_capacity_that_carries_half_the_heat": 1.1}, "heat_carriers_along_the_worst_direction": {"median_speed_km_per_s": 1.8, "median_lifetime_ps": 3.7, "percent_of_heat_capacity_that_carries_half_the_heat": 0.91}, "frequency_below_which_heat_is_carried_cm-1": {"50%": 66, "90%": 325}, "percent_of_heat_by_frequency_cm-1": {"0 to 50": 34, "50 to 100": 38, "100 to 150": 8, "150 to 200": 4, "200 to 250": 3, "250 to 300": 1, "300 to 350": 3, "350 to 400": 3, "400 to 450": 1, "over 450": 5}, "percent_of_heat_by_branch": {"1": 26, "2": 29, "3": 20, "4": 2, "5": 2, "6": 1, "7 to 24": 19}, "modes_that_carry_the_most_heat": [{"branch": 3, "at": "q = (0, 0, 1/11)", "equivalent_wavevectors": 2, "frequency_cm-1": 35, "speed_km_per_s": 5.4, "lifetime_ps": 20, "percent_of_heat": 1.7}, {"branch": 3, "at": "q = (0, 1/11, −1/11)", "equivalent_wavevectors": 2, "frequency_cm-1": 32, "speed_km_per_s": 5.3, "lifetime_ps": 19, "percent_of_heat": 1.6}, {"branch": 3, "at": "q = (1/11, 0, 0)", "equivalent_wavevectors": 2, "frequency_cm-1": 28, "speed_km_per_s": 4.2, "lifetime_ps": 21, "percent_of_heat": 1.1}, {"branch": 2, "at": "q = (0, 1/11, −1/11)", "equivalent_wavevectors": 2, "frequency_cm-1": 27, "speed_km_per_s": 4.3, "lifetime_ps": 19, "percent_of_heat": 1.1}, {"branch": 2, "at": "q = (1/11, 0, 0)", "equivalent_wavevectors": 2, "frequency_cm-1": 26, "speed_km_per_s": 3.8, "lifetime_ps": 22, "percent_of_heat": 1.0}, {"branch": 2, "at": "q = (0, 0, 1/11)", "equivalent_wavevectors": 2, "frequency_cm-1": 25, "speed_km_per_s": 4.1, "lifetime_ps": 19, "percent_of_heat": 1.0}, {"branch": 3, "at": "q = (1/11, −1/11, 0)", "equivalent_wavevectors": 2, "frequency_cm-1": 29, "speed_km_per_s": 4.4, "lifetime_ps": 15, "percent_of_heat": 0.9}, {"branch": 2, "at": "q = (1/11, 0, −1/11)", "equivalent_wavevectors": 2, "frequency_cm-1": 22, "speed_km_per_s": 2.7, "lifetime_ps": 41, "percent_of_heat": 0.9}], "heat_capacity_weighted_anharmonic_linewidth_percent_of_frequency": 3.4, "cubic_forces_at_classical_thermal_displacements_percent_of_harmonic": 20, "four_phonon_percent_of_heat_carrying_phonons_scattering": 17, "tunnelling_percent_of_conductivity": 9}, "ground_state": {"method": "r²SCAN", "program": "dft", "energy_above_hull_meV_per_atom": 0, "magnetic_order": "ferrimagnetic"}, "notes_on_the_results": {"notes": ["The direction of the lowest principal value lies 4° from the normal to a and c.", "The conductivity would be 20% higher without four-phonon scattering, and 1% lower in the relaxation-time approximation.", "Our own correction for the longest sound waves, which phono3py's mesh samples poorly, gives 8% of the conductivity.", "The grains' walls are taken to scatter every phonon. The conductivity in grains includes 0.38 W/(m K) of tunnelling, which was calculated again with the walls' scattering added to the modes' widths. The values by axis within one grain include tunnelling.", "Tunnelling isn't calculated again for the mean values without four-phonon scattering and with one isotope of each element, but is held at 0.38 W/(m K).", "By the fitted force constants, the lowest optical mode at Γ is 120 cm⁻¹, with 100% of its kinetic energy on F (39% on F1 and 37% on F3); and the lowest mode of the waves that double the cell, at q = (0, 1/2, 0), is 50 cm⁻¹, with 43% of its kinetic energy on F (19% on F2 and 16% on F1), 32% on Cu and 25% on V. A mode can be low because its atoms are heavy, so these shares needn't show which atom is held most loosely.", "A separate calculation of its harmonic spectrum, by frozen waves, found no imaginary mode at its own wavevectors.", "The remaining notes are on the crystal's structure and ground state.", "Without a U, the gap in r²SCAN of a compound with moments on an open d shell can be several times too narrow."]}, "run_times": {"this_property": ["Drawing of randomly displaced supercells: 2 s on 4 vCPUs (AMD EPYC).", "r²SCAN single point, 172 runs (spin-polarised): from 11 s (32 atoms, 12 k-points) to 57 s (40 atoms, 30 k-points) on 16 vCPUs (AMD EPYC), summing to 63 min.", "r²SCAN single point, 10 runs (24 atoms, 18 k-points, spin-polarised): 15 to 35 s each on 4 vCPUs (AMD EPYC), summing to 4.3 min.", "PBEsol+U single point, 4 runs (8 atoms, spin-polarised): from 7 s to 11 s (both of those: 120 k-points) on 4 vCPUs (AMD EPYC), summing to 34 s.", "PBEsol+U single point (8 atoms, 392 k-points, spin-polarised): 15 s on 16 vCPUs (AMD EPYC).", "PBEsol+U search for the lowest filling of the orbitals, 2 runs (8 atoms, 3×3×3 k-mesh, spin-polarised, light settings): 6 to 14 s each on 4 vCPUs (AMD EPYC).", "PBEsol+U relaxation (8 atoms, 120 k-points, spin-polarised, 8 steps): 12 s on 16 vCPUs (AMD EPYC).", "PBEsol+U single point with band energies, 2 runs (8 atoms, 392 k-points, spin-polarised): 13 s (bands at 31 k-points) and 16 s (bands at 317 k-points) on 16 vCPUs (AMD EPYC).", "PBEsol+U DFPT permittivity and Born charges with their ground state (8 atoms, 240 k-points, further k-points of its own for the field's response, spin-polarised): 42 s on 16 vCPUs (AMD EPYC).", "phono3py and FourPhonon, phonon Boltzmann transport with three-phonon scattering and randomly sampled four-phonon processes, after a fit of force constants to given forces (8 atoms, 1,331 three-phonon q-points): 11 min on 16 vCPUs (AMD EPYC).", "Together these used 21 vCPU-hours."]}}